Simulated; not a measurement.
{"step": "RuCl2(CO)2* → RuCl2(CO)* + CO*", "covered_by": "Cl*, 6 in the cell, or 5.9 a nm²", "face": "Ru(0001)", "about": "Part of a network of reactions for the thermal atomic layer deposition of Ru on itself. The slab was cut from the crystal at rev-vdW-DF2's lattice (a = 2.711, c = 4.276 Å), and is 6.4 Å thick, with its lowest 50% of atoms held. In rev-vdW-DF2's tests of this slab with Cl, CO and an adatom, a finer k-mesh than the energies' moved an energy of adsorption by up to 0.01 eV (0.5%), a wider cell (where the site was the same) by 0.01 eV (0.6%), and more held layers by 0.07 eV (3.3%), where the percentages are of those energies' mean size.", "method": "Plane-wave PAW DFT in our DFT code. rev-vdW-DF2 made the structures and vibrations, from starts that learned potentials proposed, and r²SCAN+rVV10, optB88-vdW and RPBE are single points on those structures. optB88-vdW is close kin to rev-vdW-DF2, so their agreement shows little. RPBE has no dispersion, so it binds large fragments too weakly, to the slab and to each other. A star marks what is adsorbed. Energies are electronic, with no zero-point energy unless they say so. PET-MAD ran with D3 dispersion. The slab is Ru64, with its lowest 32 atoms held, in a cell of 1.02 nm² by 25 Å, with a dipole correction. Its k-mesh is 2×2 shifted for structures and 3×3 shifted for energies, which are extrapolated from a Gaussian smearing of 0.2 eV. Each energy had a search for lower electronic states. rev-vdW-DF2's also tested for a magnet, and the other methods have spin only where it found one. In a bond or a structure the slab's atoms are marked (s) and the layer's (l), and z is from the slab's highest atom under the layer alone. Atoms count as bonded within 1.22 times the sum of their covalent radii plus 0.1 Å, and hollows of different stacking aren't told apart. Wavenumbers are with the slab held still, so by the reduced mass the stretch of a bond to one of its atoms is too low, by up to about half where that atom is much the lighter. The layer is held still too, so the stretch of a heavy atom's bond to one of its light atoms can be several times too low. The layer's copies are spectators, and whatever the equation names is added to them. Every structure has that same count, which stay whole on the slab but are arranged anew, and its energy is taken against the layer alone, as its own search arranged it, which needn't be the lowest way. What is added can squeeze the spectators into the rest of a small cell, which can cost more than on a wide face at this coverage. Only a metal atom that is added, bare or in a complex, may bond to spectators, and not if one of its ligands is their like. Any other bond to one counts as another species, and so as another step. Whether such a layer would form, or last at a process's temperature, isn't tested here. Each reactant and product is at its lowest found, in a cell of its own with the whole layer.", "the_layer_alone_in_rev-vdW-DF2": {"copies_by_their_bonds": {"Cl to 3 Ru": 4, "Cl to 2 Ru": 2}}, "search": "The learned potential PET-MAD began 18 scans and 40 guesses with the bonds half made, tried tops in 112 further arrangements of the spectators, and refined the lowest. DFT tried 4 of its lowest paths, and a lower one may exist. Moves between sites, of the spectators too, are taken to be faster than the step.", "known_errors": ["Against 15 barriers of small molecules on Ru, Rh, Ir and NiAl, derived from measurements (three are those of functionals that match molecular beams, one of them RPBE), the mean absolute error was 0.41 eV (46% of the mean size) in rev-vdW-DF2, 0.50 (55%) in r²SCAN+rVV10, 0.35 (39%) in optB88-vdW and 0.16 (18%) in RPBE. On average rev-vdW-DF2 put the 7 from the gas 0.56 eV (77%) too low, the 5 splittings on the surface 0.29 eV (31%) too low and the 3 recombinations 0.28 eV (22%) too high. In rev-vdW-DF2, 29 differences between them of over 0.2 eV (0.87 on average) were 58% off, and 86% had the right sign. So rev-vdW-DF2 missed our pass mark (0.2 eV and 25%, with differences under 50% off and 85% right in sign). RPBE met it. Trends between faces are barely tested. No measured case had a halogen, a precursor or a large ligand, or was on Mo or a silicide.", "In all 26 whole reactions that were checked against tabulated enthalpies (of metal halides, carbonyls and RuO₄), all four methods put the way from the gaseous precursor to the film too far uphill, by a mean 1.6 to 1.9 eV a molecule (47% to 57% of the mean size). Their spread doesn't show this error, and how it's shared among the steps is unknown.", "That check is of clean faces. Among spectators only two values were checked, water's binding among O on Ru and CO's barrier to burning among O on Rh (with 0.44 of a layer, against the measured 0.5), and the mean absolute error was 0.18 eV (20% of the mean size) in rev-vdW-DF2, 0.33 (37%) in r²SCAN+rVV10, 0.18 (21%) in optB88-vdW and 0.27 (30%) in RPBE. These are too few for a pass.", "A lower arrangement may exist. A fragment that is no step's reactant has seldom had such a start.", "Of 161 random states and tops on covered faces, a search twice as long from another seed found one lower by over 0.1 eV for 29 (18%), by 1.12 eV at most, and only a higher one for 25. It found one for 1 of the 2 that had none.", "In 14 random cases with no spin in the narrower cells, VASP's r²SCAN+rVV10 gave the saddles' heights over their two ends within 0.008 eV of this program's on average (1.0% of their mean size), and 0.04 eV at worst."], "outcome": "The top is a saddle that was converged on DFT's forces, with a negative curvature along its mode. DFT relaxations from its two sides gave the structures before and after it. Those could stop at 0.05 eV/Å, so either may be a shelf and no true minimum. The Ru–C distance is already 2.64 Å in the minimum before this saddle, which is past what counts as a bond. ", "top_above_the_reactants_eV": {"covered": {"r²SCAN+rVV10": 1.18, "optB88-vdW": 1.18, "RPBE": 1.38}, "clean": {"rev-vdW-DF2": 0.51, "r²SCAN+rVV10": 0.54, "optB88-vdW": 0.52, "RPBE": 0.52}}, "top_above_the_products_eV": {"covered": {"r²SCAN+rVV10": 1.52, "optB88-vdW": 1.57, "RPBE": 1.89}, "clean": {"rev-vdW-DF2": 0.19, "r²SCAN+rVV10": 0.21, "optB88-vdW": 0.16, "RPBE": 0.26}}, "reaction_energy_eV": {"covered": {"rev-vdW-DF2": -0.39, "r²SCAN+rVV10": -0.34, "optB88-vdW": -0.39, "RPBE": -0.5, "range": "0.16 eV, 40% of their mean size (0.05 eV without RPBE)", "signs": "agree"}, "clean": {"rev-vdW-DF2": 0.32, "r²SCAN+rVV10": 0.33, "optB88-vdW": 0.36, "RPBE": 0.26}}, "rise_of_the_top_from_the_clean_face_eV": {"rev-vdW-DF2": 3.02, "r²SCAN+rVV10": 3.28, "optB88-vdW": 2.9, "RPBE": 3.54, "range": "0.64 eV, 20% of their mean size (0.38 eV without RPBE)", "signs": "agree"}, "rates": {"about": "By transition-state theory, at kT/h over the highest in free energy of the top and the two sides, with no tunnelling, diffusion or count of equivalent paths. Where two fragments meet, a constant is per site, and is to be multiplied by both coverages. The adsorbate's atoms vibrate harmonically on a rigid slab, with imaginary modes and those under 50 cm⁻¹ raised to that, which understates the entropy of what is loosely bound. They leave out the layer's own vibrations and the entropy of its arrangements.", "°C": [200, 300, 400], "forward": {"rev-vdW-DF2_zero_point_change_to_the_top_eV": -0.03, "rev-vdW-DF2_prefactor_over_the_top_at_300_°C_per_s": "1.6e+12", "log10_rate_constant_per_s": {"rev-vdW-DF2": [0.8, 2.8, 4.3], "r²SCAN+rVV10": [-0.1, 2.1, 3.6], "optB88-vdW": [-0.1, 2.1, 3.6], "RPBE": [-2.3, 0.3, 2.1], "range": [3.1, 2.5, 2.2], "range_without_RPBE": [0.9, 0.7, 0.7]}}, "backward": {"rev-vdW-DF2_zero_point_change_to_the_top_eV": 0.0, "rev-vdW-DF2_prefactor_over_the_top_at_300_°C_per_s": "3.7e+11", "log10_rate_constant_per_s": {"rev-vdW-DF2": [-4.2, -1.5, 0.5], "r²SCAN+rVV10": [-4.6, -1.8, 0.2], "optB88-vdW": [-5.1, -2.2, -0.2], "RPBE": [-8.5, -5.0, -2.6], "range": [4.3, 3.5, 3.1], "range_without_RPBE": [0.9, 0.7, 0.7]}}}, "in_rev-vdW-DF2": {"apart": {"RuCl2(CO)2*": "Ru to 1 Ru; Cl to 1 Ru (×2)", "RuCl2(CO)*": "Ru to 3 Ru; Cl to 1 Ru (×2)", "CO*": "C to 1 Ru"}, "along_the_path": {"before": {"eV_against_the_top_on_the_structures_mesh": -0.07, "parting_Ru1–C4_Å": 2.64, "bonded": "Ru to 2 Ru; C to 1 Ru; Cl to 2 Ru; Cl to 1 Ru"}, "top": {"eV_against_the_top_on_the_structures_mesh": 0.0, "parting_Ru1–C4_Å": 2.75, "bonded": "Ru to 2 Ru; C to 1 Ru; Cl to 2 Ru; Cl to 1 Ru"}, "after": {"eV_against_the_top_on_the_structures_mesh": -0.05, "parting_Ru1–C4_Å": 2.84, "bonded": "Ru to 2 Ru; C to 1 Ru; Cl to 1 Ru (×2)"}}, "at_the_top": {"bonds_to_the_slab_Å": {"Ru1–Ru(s)": [2.42, 3.03], "C4–Ru(s)": [1.91], "Cl6–Ru(s)": [2.48, 2.61], "Cl7–Ru(s)": [2.42]}, "own_bonds_Å": {"Ru1–C2": 1.83, "C2–O3": 1.16, "C4–O5": 1.16, "Ru1–Cl6": 2.4, "Ru1–Cl7": 2.36}, "bader_charge_e": -0.66, "bader_charges_e": {"Ru1": 0.6, "C2": 0.93, "C4": 0.82, "Cl6": -0.42, "Cl7": -0.41}, "work_function_eV": {"the_layer_alone": 5.26, "with_it": 5.63}, "wavenumbers_cm-1": "59 67 79 92 102 123 134 164 191 205 214 261 298 321 404 422 430 511 514 1904 1962", "to_the_nearest_spectators_Å": ["C4–Cl(l) 2.94", "Cl7–Cl(l) 3.14", "Cl7–Cl(l) 3.28"], "structure_Å": "Ru1 0.00 0.00 2.29; C2 -0.40 1.47 3.32; O3 -0.65 2.40 3.96; C4 1.54 -2.24 1.89; O5 1.88 -2.57 2.96; Cl6 -2.35 -0.46 2.17; Cl7 2.29 0.53 2.44; Ru(s) 1.04 -1.82 0.10; Ru(s) -0.34 0.59 -0.03; Ru(s) -1.72 -1.83 0.03; Ru(s) -3.00 0.51 -0.01; Ru(s) 2.37 0.54 0.02; Cl(l) -1.08 -3.54 2.18; Cl(l) 2.17 3.62 1.89; Cl(l) 5.10 2.15 1.96"}}, "doubts": ["Some of these results are doubtful; see the notes after them."], "notes_on_the_results": {"doubts": ["In rev-vdW-DF2 3 of 5 starts of RuCl2(CO)* didn't stay as they were. The lowest of those bonded to a spectator, or changed or pushed off one, 0.62 eV below the given state, which may be short-lived.", "In rev-vdW-DF2 1 of 5 starts of RuCl2(CO)* on the clean face didn't stay as they were. The lowest of those became RuCl(CO)* + Cl*, 0.30 eV below the given state, which may be short-lived.", "On a rigid slab the saddle has no imaginary mode, so its lowest one is left out of the rates.", "In rev-vdW-DF2 the minimum just after the top is shallow, and lies about 1.44 eV above the products' own states. The way on from there wasn't followed, so the barrier may be too low."]}, "run_times": ["a search for a fragment's layers with the learned potential PET-MAD (77 atoms): 969 s on 16 vCPUs (AMD EPYC).", "anneals by molecular dynamics, and relaxations with a learned potential, and not DFT (70 atoms): 92 s on one shared H100.", "relaxations with a learned potential, and not DFT (70 atoms): 1 s on one shared H100.", "rev-vdW-DF2 relaxation of a slab in our DFT code, 4 runs (70 atoms): 33 to 39 s each on 16 vCPUs (AMD EPYC).", "rev-vdW-DF2 single point on a slab in our DFT code, with a search for lower electronic states, 4 runs (70 to 77 atoms): 27 to 332 s each on 16 vCPUs (AMD EPYC, Intel Xeon).", "a search for a fragment's poses with the learned potential PET-MAD (71 atoms): 503 s on 16 vCPUs (AMD EPYC).", "a search for a step's saddles with the learned potential PET-MAD, 2 runs (71 to 77 atoms): 1,250 to 2,026 s each on 16 vCPUs (AMD EPYC, Intel Xeon).", "a search for a fragment's poses among spectators with the learned potential PET-MAD (77 atoms): 231 s on 16 vCPUs (AMD EPYC).", "rev-vdW-DF2 search for a saddle and its ends in our DFT code, with the learned potential PET-MAD choosing the steps, 3 runs (77 atoms): 310 to 3,104 s each on 16 vCPUs (AMD EPYC, Intel Xeon).", "r²SCAN+rVV10 single point on a slab in our DFT code, with a search for lower electronic states, 2 runs (70 to 77 atoms): 141 to 234 s each on 16 vCPUs (AMD EPYC).", "optB88-vdW single point on a slab in our DFT code, with a search for lower electronic states, 2 runs (70 to 77 atoms): 41 to 101 s each on 16 vCPUs (AMD EPYC, Intel Xeon).", "RPBE single point on a slab in our DFT code, with a search for lower electronic states, 2 runs (70 to 77 atoms): 38 to 159 s each on 16 vCPUs (AMD EPYC, Intel Xeon).", "rev-vdW-DF2 force constants of an adsorbate by finite differences in our DFT code, 2 runs (77 atoms): 263 to 690 s each on 16 vCPUs (AMD EPYC, Intel Xeon)."]}